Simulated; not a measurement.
{"series": "Capture at the (0/-1) level of Ag_Zn in wurtzite ZnO, alone and with a neighbouring defect", "what_changes": "the neighbour", "about": "These values are gathered from the members' own records, and the series may have further members that aren't given here. A pair of members is compared in the methods that have both. The methods disagree on it if two put it in opposite orders, each by more than any stated margin, and it's otherwise too close to tell if one is within that margin. Signs are counted likewise. A percentage is null where the mean size is within the margin. Agreement between methods doesn't show that they're right.", "quantities": [{"quantity": "the level above the valence band, in eV", "methods_and_checks": ["DFT, in supercells of 120 to 224 sites, with the screened hybrid HSE06, r²SCAN with 1/ε∞ of exact exchange (DD-r²SCAN), the middle-range hybrid HISS and plain r²SCAN. Each has its own band edges and its own curves, along the line between the two charges' minima. A small v is a vacancy. HSE06's levels passed their lab check, missing 55 measured ones, mostly in Si, Ge and GaN, by 0.13 eV on average (10% of the gap), while HISS's and r²SCAN's failed it. HSE06's differences within a host missed by 0.14 eV, nearly their own mean size, its only three in oxides were about 0.4 eV too shallow, and no gate oxide or silicon nitride was checked."], "members": [{"member": "Ag_Zn", "HSE06": 1.14, "DD-r²SCAN": 1.5, "HISS": 1.5}, {"member": "Ag_Zn–v_O", "note": "0 is never the stable charge.", "HSE06": 1.63, "DD-r²SCAN": 2.11, "HISS": 2.23, "r²SCAN": 0.75}, {"member": "Ag_Zn–v_Zn", "note": "Its own record has further notes.", "DD-r²SCAN": 1.24, "HISS": 1.24}, {"member": "Ag_Zn–Li_Zn", "DD-r²SCAN": 1.07, "r²SCAN": 0.18}, {"member": "Ag_Zn–N_O", "HSE06": 1.28, "DD-r²SCAN": 1.68, "HISS": 1.66, "r²SCAN": 0.67}, {"member": "Ag_Zn–Na_Zn", "r²SCAN": 0.19}, {"member": "Ag_Zn–Mg_Zn", "HSE06": 1.12, "DD-r²SCAN": 1.49, "HISS": 1.48}]}, {"quantity": "the mean of the two charges' relaxation energies, in eV", "methods_and_checks": ["DFT, in supercells of 120 to 224 sites, with the screened hybrid HSE06, r²SCAN with 1/ε∞ of exact exchange (DD-r²SCAN), the middle-range hybrid HISS and plain r²SCAN. Each has its own band edges and its own curves, along the line between the two charges' minima. A small v is a vacancy. These missed their lab check: 20 in HSE06, mostly in GaN, were too large by 0.17 eV on average (53% of their mean), as an offset and not a factor, though changes within a host were good to 28%."], "members": [{"member": "Ag_Zn", "HSE06": 0.74, "DD-r²SCAN": 0.78, "HISS": 0.89}, {"member": "Ag_Zn–v_O", "note": "0 is never the stable charge.", "HSE06": 0.78, "DD-r²SCAN": 0.85, "HISS": 0.95, "r²SCAN": 0.58}, {"member": "Ag_Zn–v_Zn", "note": "Its own record has further notes.", "HSE06": 0.76, "DD-r²SCAN": 0.89, "HISS": 1.01, "r²SCAN": 0.23}, {"member": "Ag_Zn–Li_Zn", "note": "r²SCAN's rests on an extended curve.", "r²SCAN": 0.33}, {"member": "Ag_Zn–N_O", "HSE06": 0.65, "DD-r²SCAN": 0.75, "HISS": 0.89, "r²SCAN": 0.43}, {"member": "Ag_Zn–Na_Zn", "note": "r²SCAN's rests on an extended curve.", "HSE06": 0.57, "r²SCAN": 0.27}, {"member": "Ag_Zn–Mg_Zn", "HSE06": 0.75, "DD-r²SCAN": 0.79, "HISS": 0.9}]}, {"quantity": "the classical barrier to capturing an electron, in eV, where the level is in the gap and the curves give one under 2.5", "methods_and_checks": ["DFT, in supercells of 120 to 224 sites, with the screened hybrid HSE06, r²SCAN with 1/ε∞ of exact exchange (DD-r²SCAN), the middle-range hybrid HISS and plain r²SCAN. Each has its own band edges and its own curves, along the line between the two charges' minima. A small v is a vacancy. These missed their lab check: half of 16 in HSE06 were 0.12 to 2.3 eV where the measured activation energy is under 0.09, so a high one doesn't show that the real capture is slow."], "members": [{"member": "Ag_Zn"}, {"member": "Ag_Zn–v_O", "note": "0 is never the stable charge.", "HSE06": 0.0, "DD-r²SCAN": 0.04, "HISS": 0.02, "r²SCAN": 0.0}, {"member": "Ag_Zn–v_Zn", "note": "Its own record has further notes. r²SCAN's rests on an extended curve."}, {"member": "Ag_Zn–Li_Zn"}, {"member": "Ag_Zn–N_O", "r²SCAN": 0.01}, {"member": "Ag_Zn–Na_Zn", "note": "HSE06's and r²SCAN's rest on an extended curve."}, {"member": "Ag_Zn–Mg_Zn"}]}, {"quantity": "the classical barrier to capturing a hole, in eV, where the level is in the gap and the curves give one under 2.5", "methods_and_checks": ["DFT, in supercells of 120 to 224 sites, with the screened hybrid HSE06, r²SCAN with 1/ε∞ of exact exchange (DD-r²SCAN), the middle-range hybrid HISS and plain r²SCAN. Each has its own band edges and its own curves, along the line between the two charges' minima. A small v is a vacancy. These missed their lab check: half of 16 in HSE06 were 0.12 to 2.3 eV where the measured activation energy is under 0.09, so a high one doesn't show that the real capture is slow."], "members": [{"member": "Ag_Zn", "note": "HSE06's, DD-r²SCAN's and HISS's rest on an extended curve.", "HSE06": 0.09}, {"member": "Ag_Zn–v_O", "note": "0 is never the stable charge. HSE06's and r²SCAN's rest on an extended curve.", "r²SCAN": 0.02}, {"member": "Ag_Zn–v_Zn", "note": "Its own record has further notes. HSE06's, DD-r²SCAN's and HISS's rest on an extended curve.", "HSE06": 0.0, "DD-r²SCAN": 0.08, "HISS": 0.03, "r²SCAN": 0.01}, {"member": "Ag_Zn–Li_Zn", "note": "HSE06's, DD-r²SCAN's and r²SCAN's rest on an extended curve.", "HSE06": 0.01, "r²SCAN": 0.01}, {"member": "Ag_Zn–N_O", "note": "HSE06's, DD-r²SCAN's, HISS's and r²SCAN's rest on an extended curve.", "r²SCAN": 0.05}, {"member": "Ag_Zn–Na_Zn", "note": "HSE06's and r²SCAN's rest on an extended curve.", "HSE06": 0.01, "r²SCAN": 0.0}, {"member": "Ag_Zn–Mg_Zn", "note": "HSE06's, DD-r²SCAN's and HISS's rest on an extended curve.", "HSE06": 0.08}]}]}